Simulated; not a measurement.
{"formula": "C12H8N2O7S", "space_group": "Cc", "property": "effective masses", "method": {"name": "r²SCAN+rVV10 without spin–orbit coupling or phonons, as the bare bands' conductivity masses, averaged over each edge's carriers at 300 K", "program": "The DFT code and BoltzTraP2 26.3.1"}, "notes": ["A carrier's mass is the harmonic mean over directions.", "The distance to the next band is the least at one k-point, among the states within 0.1 eV of the edge.", "A density-of-states mass gives the effective density of states at 300 K, and can lie under the conductivity mass where a band isn't parabolic.", "Values are capped at 50 mₑ. A heavier mass is only rough, and the interpolation's noise can make it far too light.", "Coordinates of k are in the reciprocal axes of the conventional cell.", "The remaining notes are on the crystal's structure and ground state.", "In a crystal of molecules, the gap in r²SCAN+rVV10 was typically 35 to 45% narrower than by G₀W₀ in our tests."], "values": {"electron_mass_mₑ": 9.8, "electron_masses_by_direction_mₑ": {"along b": 6.1, "along a": 7.3, "normal to the ab plane": "over 50"}, "electron_density_of_states_mass_mₑ": 8.7, "effective_density_of_conduction_states_at_300_K_per_cm3": 6.5e+20, "conduction_bottom_at": "zone-boundary point k = (0, 1, 0)", "distance_to_the_next_conduction_band_eV": 0.0, "hole_mass_mₑ": 3.1, "hole_masses_by_direction_mₑ": {"along b": 1.9, "along a": 2.3, "normal to the ab plane": "over 50"}, "hole_density_of_states_mass_mₑ": 5.7, "effective_density_of_valence_states_at_300_K_per_cm3": 3.4e+20, "valence_top_at": "Γ", "distance_to_the_next_valence_band_eV": 0.0}, "structure": {"cell": {"a": 7.862, "b": 8.682, "c": 18.387, "beta": 94.72}, "sites": [["C", "4a", 0, 0.0315, 0], ["C", "4a", 0.0098, 0.4356, 0.3205], ["C", "4a", 0.1027, 0.3163, 0.0534], ["C", "4a", 0.119, 0.2437, 0.2445], ["C", "4a", 0.1332, 0.0374, 0.0542], ["C", "4a", 0.1482, 0.3697, 0.2902], ["C", "4a", 0.1829, 0.1823, 0.0799], ["C", "4a", 0.3194, 0.2493, 0.7556], ["C", "4a", 0.3487, 0.1271, 0.8036], ["C", "4a", 0.4159, 0.3374, 0.4726], ["C", "4a", 0.4574, 0.3151, 0.7254], ["C", "4a", 0.4686, 0.1946, 0.4997], ["H", "4a", 0.0265, 0.4671, 0.8572], ["H", "4a", 0.1443, 0.4274, 0.0747], ["H", "4a", 0.1941, 0.0668, 0.5753], ["H", "4a", 0.1919, 0.2937, 0.7434], ["H", "4a", 0.2767, 0.4118, 0.3033], ["H", "4a", 0.3119, 0.3474, 0.4307], ["H", "4a", 0.4062, 0.0913, 0.4782], ["H", "4a", 0.4415, 0.4145, 0.6902], ["O", "4a", 0.0225, 0.2337, 0.4948], ["O", "4a", 0.0642, 0.1274, 0.8249], ["O", "4a", 0.2251, 0.0492, 0.3771], ["O", "4a", 0.2571, 0.1594, 0.2224], ["O", "4a", 0.3254, 0.3767, 0.924], ["O", "4a", 0.4035, 0.3564, 0.1528], ["O", "4a", 0.469, 0.0769, 0.1462], ["N", "4a", 0.2032, 0.0644, 0.8376], ["N", "4a", 0.446, 0.3806, 0.9706], ["S", "4a", 0.3486, 0.1993, 0.1496]], "relaxed_in": "r²SCAN+rVV10", "starting_structure": "a measured one from the Crystallography Open Database"}, "ground_state": {"method": "r²SCAN+rVV10", "program": "dft", "energy_above_hull_meV_per_atom": 466, "magnetic_order": "none"}, "notes_on_the_results": {"notes": ["Electrons, whose edge lies at the zone-boundary point k = (0, 1, 0): 6.12 mₑ along b, 7.29 along a and 180 normal to the ab plane, with a harmonic mean of 9.79. Their density-of-states mass, with all bands and valleys, is 8.74 mₑ. At the edge's own wavevector, the next band lies 0.01 eV higher. Among the states within 0.1 eV of the edge, that vertical distance falls to zero.", "Holes, whose edge lies at Γ: 1.87 mₑ along b, 2.31 along a and 160 normal to the ab plane, with a harmonic mean of 3.08. Their density-of-states mass, with all bands and valleys, is 5.65 mₑ. At the edge's own wavevector, the next band lies 0.02 eV lower. Among the states within 0.1 eV of the edge, that vertical distance falls to zero."], "on_the_method": {"known_error": "We have no test on crystals of molecules or on bands as narrow as its electrons' and holes', whose masses depend strongly on the functional, and whose real carriers often hop as small polarons."}}, "run_times": {"this_property": ["r²SCAN+rVV10 single point with band energies, 5 runs (60 atoms, 16 k-points): from 40 s (bands at 30 k-points) to 11 min (bands at 320 k-points) on 16 vCPUs, summing to 21 min.", "BoltzTraP2, band interpolation and Boltzmann transport (60 atoms, 8 bands, 469 irreducible k-points): 4 s on 4 vCPUs (AMD EPYC).", "Together these used 5.7 vCPU-hours."]}}